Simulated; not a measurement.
{"formula": "MoOF3", "space_group": "Cm", "property": "dielectric response", "method": {"name": "r²SCAN+U+rVV10 (U = 2.7 eV on Mo) finite displacements for the vibrations and the Born charges, by forces and Berry phases, and HSE06 perturbation theory for the electronic permittivity, at 0 K, in its magnetic order and averaged over that order's domains", "program": "dft", "known_error": "In our tests of this method on magnetic insulators in which HSE06 gave a value, most of them with a U, the electronic permittivity was typically 5% from the measured one (12 crystals, whose mean errors reached 10%), and the static one typically 7% (15, many measured at room temperature, whose mean errors reached 21%), but no tested crystal was made of layers or chains or had a moment on a 4d or 5d metal."}, "notes": ["Perturbation theory here doesn't take r²SCAN with spin, so the electronic permittivity is HSE06's, on the same structure.", "The indices and the reflectance, at normal incidence, hold well below the gap and above the vibrations, and the polarisability is by Clausius and Mossotti's relation. A single permittivity is a mean over directions, and the single index and the reflectance follow from the mean electronic permittivity. The principal indices are listed lowest first, and the birefringence is their spread.", "Tensors have x along a and y in the plane of a and b, and a Born tensor is that of the atom at its site's listed position, with a row for each direction of the field. An element's sites are numbered in the structure's order.", "The listed frequencies are harmonic, at Γ and transverse, with each degenerate set given once. Stability away from Γ wasn't calculated.", "The static permittivity is for a cell that keeps its shape, so it leaves out any part from a piezoelectric strain.", "The remaining notes are on the crystal's structure and ground state.", "r²SCAN+U+rVV10 can choose the wrong magnetic order, or give one to a crystal that really has none.", "With a U, an order of the d orbitals can distort a crystal far more than it really does."], "caution": "Some of these results are doubtful; see the notes after them.", "values": {"static_permittivity": 13.7, "electronic_permittivity": 4.31, "ionic_permittivity": 9.44, "refractive_index": 2.08, "principal_refractive_indices": [1.698, 1.972, 2.482], "birefringence": 0.784, "reflectance_below_the_gap": 0.122, "electronic_polarisability_Å3_per_formula_unit": 7.76, "static_permittivity_tensor": [[15.3, 0, -8.3], [0, 4.71, 0], [-8.3, 0, 21.2]], "electronic_permittivity_tensor": [[4.02, 0, 0.53], [0, 2.88, 0], [0.53, 0, 6.03]], "born_charges_e": [{"site": "Mo1", "mean": 5.8, "tensor": [[5.77, 0, -0.33], [0, 5.0, 0], [-0.33, 0, 6.63]]}, {"site": "Mo2", "mean": 4.8, "tensor": [[4.4, 0, -0.95], [0, 4.99, 0], [-1.61, 0, 5.01]]}, {"site": "O1", "mean": -1.04, "tensor": [[-0.83, 0, -0.33], [0, -0.56, 0], [-0.79, 0, -1.73]]}, {"site": "O2", "mean": -2.04, "tensor": [[-1.64, 0, 1.24], [0, -0.62, 0], [2.82, 0, -3.86]]}, {"site": "F1", "mean": -1.6, "tensor": [[-2.46, 0, 1.86], [0, -0.55, 0], [1.44, 0, -1.79]]}, {"site": "F2", "mean": -1.82, "tensor": [[-2.67, 0, -1.94], [0, -0.52, 0], [-1.88, 0, -2.28]]}, {"site": "F3", "mean": -0.98, "tensor": [[-0.75, -0.8, 0.08], [-0.38, -1.84, 0.04], [-0.08, -0.28, -0.36]]}, {"site": "F4", "mean": -1.06, "tensor": [[-0.54, -0.42, 0.15], [-0.04, -2.02, -0.04], [0.25, -0.4, -0.63]]}], "infrared_active_frequencies_cm-1": [79, 91, 93, 124, 138, 181, 201, 211, 222, 236, 241, 259, 287, 304, 309, 325, 337, 380, 402, 473, 499, 616, 622, 654, 676, 852, 891], "permittivity_that_each_adds": [3.96, 1.84, 0.0, 0.03, 0.0, 0.27, 0.22, 0.0, 0.08, 0.24, 0.01, 0.01, 0.36, 0.08, 0.01, 0.0, 0.06, 0.06, 0.14, 0.62, 0.61, 0.07, 0.32, 0.04, 0.09, 0.17, 0.14], "other_optical_frequencies_cm-1": [], "highest_polar_longitudinal_frequency_cm-1": 960}, "structure": {"cell": {"a": 5.554, "b": 8.031, "c": 5.56, "beta": 90.1}, "sites": [["Mo", "2a", 0, 0, 0], ["Mo", "2a", 0.4527, 0, 0.501], ["O", "2a", 0.1994, 0, 0.2407], ["O", "2a", 0.2005, 0, 0.7599], ["F", "2a", 0.7046, 0, 0.2515], ["F", "2a", 0.7093, 0, 0.7652], ["F", "4b", 0.4223, 0.2769, 0.0099], ["F", "4b", 0.4543, 0.2342, 0.5099]], "relaxed_in": "r²SCAN+U+rVV10 (U = 2.7 eV on Mo)", "starting_structure": "a calculated one from the Alexandria database"}, "ground_state": {"method": "r²SCAN+U+rVV10", "program": "dft", "energy_above_hull_meV_per_atom": 2, "magnetic_order": "antiferromagnetic"}, "notes_on_the_results": {"notes": ["Those differ slightly, which adds to the error of any difference between the runs, and can by itself fail a check.", "Light that passes straight through the layers has indices of 1.972 and 2.482, which differ by 0.510.", "For a field straight across the layers the static permittivity is 4.71. Of the 9.44 that the ions add to the mean permittivity, 3.96 comes from the vibration at 79 cm⁻¹ (kinetic energy 72% F, 16% O and 12% Mo) and 1.84 from that at 91 cm⁻¹ (79% F and 15% O). The polar vibrations' mean frequency, weighted by what each adds and taken over inverse squares, is 103 cm⁻¹.", "The lowest optical vibration's kinetic energy is 72% F, 16% O and 12% Mo, and the highest one's 89% O.", "Where the gap without exact exchange is narrow or closed, as it is here, HSE06's electronic permittivity can be far off.", "For comparison, the crystal was relaxed again and calculated wholly in PBEsol, with a U of 4.38 eV on Mo, without dispersion forces. Its volume there is 11.6% larger. Its gap on the k-mesh is then 1.50 eV. That gives a mean electronic permittivity of 3.97 and a static one of 12.1, with the lowest vibration at 41 cm⁻¹. That relaxation, and any run in PBEsol with phonons or Berry phases, count in this record's times, but not in its values.", "The remaining notes are on the crystal's structure and ground state.", "The crystal's relaxation began in space group Cmcm with 10 atoms in the primitive cell, and didn't keep that symmetry.", "The gap in r²SCAN+U+rVV10 may be too narrow, but a U on Mo or W can also open a gap in a crystal that is really a metal."]}, "run_times": {"this_property": ["r²SCAN+U+rVV10 finite-difference Γ-point phonons with their ground state (20 atoms, 112 k-points, spin-polarised): 24 min on 16 vCPUs (AMD EPYC).", "r²SCAN+U+rVV10 single point with Berry-phase polarisation, 61 runs (20 atoms, 200 k-points, spin-polarised): 25 to 78 s each on 16 vCPUs (AMD EPYC), summing to 62 min.", "HSE06 single point (20 atoms, 40 k-points, spin-polarised): 9.6 min on 16 vCPUs (AMD EPYC).", "HSE06 DFPT permittivity and Born charges with their ground state (20 atoms, 40 k-points, further k-points of its own for the field's response, spin-polarised): 10 min on 32 vCPUs (AMD EPYC).", "r²SCAN+U+rVV10 finite-difference Γ-point phonons with their ground state (20 atoms, 420 k-points, spin-polarised): 5.4 h on 16 vCPUs (AMD EPYC).", "PBEsol+U single point, 4 runs (20 atoms, spin-polarised): from 14 s (24 k-points, light settings) to 24 s (40 k-points) on 4 vCPUs (AMD EPYC), summing to 76 s.", "PBEsol+U search for the lowest filling of the orbitals, 2 runs (20 atoms, 12 k-points, spin-polarised, light settings): 12 to 54 s each on 4 vCPUs (AMD EPYC).", "PBEsol+U relaxation, 3 runs (20 atoms, spin-polarised): from 14 s (40 k-points, 2 steps) to 38 s (40 k-points, 14 steps) on 16 vCPUs (AMD EPYC), summing to 85 s.", "PBEsol+U single point with band energies, 2 runs (20 atoms, 168 k-points, spin-polarised): 34 s (bands at 54 k-points) and 53 s (bands at 143 k-points) on 16 vCPUs (AMD EPYC).", "PBEsol+U DFPT Γ-point phonons, permittivity and Born charges with their ground state (20 atoms, 60 k-points, further k-points of its own for the field's response, spin-polarised): 3.2 min on 16 vCPUs (AMD EPYC).", "PBEsol+U DFPT Γ-point phonons with their ground state (20 atoms, 240 k-points, spin-polarised): 10 min on 16 vCPUs (AMD EPYC).", "Together these used 121 vCPU-hours."]}}